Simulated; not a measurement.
{"formula": "CuAuTe2", "space_group": "C2/m", "property": "electric field gradients and quadrupole couplings", "method": {"name": "r²SCAN+rVV10", "program": "dft", "known_error": "These runs use's own PAW data, which differ from the ground state's."}, "notes": ["The gradients are for atoms at rest. Vzz is the tensor's principal value of largest size. A coupling is the size of eQVzz/h, for the isotope's tabulated quadrupole moment Q (Stone, IAEA, INDC(NDS)-0833, 2021).", "Spin–orbit coupling is left out, which can move the gradients at and beside Au and Te. In our tests it moved some heavy elements' by next to nothing, and Bi's in Bi₂Se₃ by over half."], "caution": "Some of these results are doubtful; see the notes after them.", "values": {"sites": {"Cu": {"Vzz_1e21_V_per_m2": 1.14, "asymmetry": 0.81, "isotope": "63Cu", "quadrupole_coupling_size_MHz": 6.07, "highest_NQR_line_MHz": 3.34}, "Au": {"Vzz_1e21_V_per_m2": -34.2, "asymmetry": 0.05, "Vzz_axis": "towards a neighbouring Te", "isotope": "197Au", "quadrupole_coupling_size_MHz": 452, "highest_NQR_line_MHz": 226}, "Te": {"Vzz_1e21_V_per_m2": 20.2, "asymmetry": 0.0}}}, "structure": {"cell": {"a": 7.818, "b": 3.899, "c": 6.645, "beta": 109.59}, "sites": [["Cu", "2a", 0, 0, 0], ["Au", "2d", 0, 0.5, 0.5], ["Te", "4i", 0.322, 0, 0.7734]], "relaxed_in": "r²SCAN+rVV10", "starting_structure": "a calculated one from the Alexandria database"}, "ground_state": {"method": "r²SCAN+rVV10", "program": "dft", "energy_above_hull_meV_per_atom": 51, "magnetic_order": "none"}, "notes_on_the_results": {"notes": ["By Löwdin's projections in the DFT code, Au's d orbitals hold 9.71 electrons, and dxy + dx²−y² − (dxz + dyz)/2 − dz² is +0.15, with z along the axis of Vzz. These counts move charge from anions to cations, so they compare only between sites with like neighbours, and to about 0.03 electron. A positive imbalance makes Vzz more positive, but uneven p orbitals, which aren't counted, often outweigh it.", "The gradient at Au is less sure than the known error says. Those of linear gold(I) were 11 to 38% too small, and those of square-planar gold(III) up to 1.9 mm/s off, most of all where the measured one is near zero.", "At Cu and Te, a coarser mesh of k-points may change the gradient by up to a quarter, or by 0.04 × 10²¹ V/m² where it is small.", "Where the asymmetry is near 1, Vzz's sign and axis say little."]}, "run_times": {"this_property": ["r²SCAN+rVV10 single point with electric field gradients (4 atoms, 10,800 k-points): 90 s on 16 vCPUs (Intel Xeon).", "r²SCAN+rVV10 single point with electric field gradients on a coarser k-mesh as a check (4 atoms, 4,608 k-points): 2.6 min on 4 vCPUs (Intel Xeon).", "r²SCAN+rVV10 single point (4 atoms, 2,430 k-points): 33 s on 16 vCPUs (Intel Xeon).", "Together these used 43 vCPU-minutes."]}}